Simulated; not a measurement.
{"formula": "Na2PuBr5", "space_group": "Cmcm", "property": "magnetic ground state among collinear orders", "method": {"name": "r²SCAN+rVV10", "program": "dft", "known_error": "On compounds of Ce, Yb and the actinides in our tests, it told rightly whether a magnet has a net moment or is an antiferromagnet in 29 of 41, and gave moments to 30 of 43 that have no magnetic order."}, "notes": ["The moments are spins alone, and a site's is that within a sphere whose radius is about 0.4 of its atom's shortest bond.", "The values with spin–orbit coupling rest on a further run, with no atom moved and the spins started along c. All the others leave it out. A small change in an actinide's spin doesn't show that the coupling matters little.", "A partly filled 5f shell has several states in r²SCAN, and a calculation can end in one that is up to 0.1 eV per atom above the lowest, with another gap and another ranking of the magnetic orders.", "The moments on plutonium are the spins alone, without the orbital moment, which opposes the spin and is usually as large or larger. The real moments on plutonium, and their order, may be quite different, or they may vanish. With five 5f electrons plutonium's real moment is about 1 μB at most, and with six it is zero, so a larger spin here doesn't mean a larger real moment.", "r²SCAN puts the filled 5f levels of plutonium too high and the empty ones too low, so the real gap may be much wider than r²SCAN's, as it was by 1.5 to 2 eV in our tests of three dioxides."], "caution": "Some of these results are doubtful; see the notes after them.", "structure": {"cell": {"a": 5.751, "b": 13.723, "c": 14.216}, "sites": [["Na", "8f", 0, 0.1533, 0.0543], ["Pu", "4c", 0, 0.8013, 0.25], ["Br", "4c", 0, 0.2561, 0.25], ["Br", "8f", 0, 0.0469, 0.6198], ["Br", "8f", 0, 0.323, 0.584]], "relaxed_in": "r²SCAN+rVV10", "starting_structure": "a calculated one from the Alexandria database"}, "values": {"magnetic_order": "ferromagnetic", "kind_of_order_is_decided_in_this_method": false, "net_moment_μB_per_formula_unit": 5.0, "magnetisation_T": 0.21, "site_moments_μB": {"Pu": 4.78}, "with_spin_orbit": {"sizes_of_spin_moments_μB": {"Pu": 4.61}, "net_spin_moment_μB_per_formula_unit": 4.86}, "without_it_on_the_same_k_points": {"sizes_of_spin_moments_μB": {"Pu": 4.78}, "net_spin_moment_μB_per_formula_unit": 5.0}}, "ground_state": {"method": "r²SCAN+rVV10", "program": "dft", "energy_above_hull_meV_per_atom": 77}, "notes_on_the_results": {"notes": ["By their coarse meshes of k-points, the list's energies can be several meV off.", "The magnetic order is undecided, since the lowest states are too close to rank with confidence. One of them has opposed spins and no net moment, and the values are for another. The pairs that Br bridges at over 140° are Pu–Br–Pu at 5.75 Å (156°).", "This is the lowest state found from eight collinear starts. The list's distances and energies, per Pu, are from rougher runs with fewer k-points, on the structure relaxed from parallel spins. The list leaves out further states, from +0.1 up."]}}